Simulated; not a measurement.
{"formula": "Y2NbRh5Zn2", "space_group": "P4/mbm", "property": "relaxed structure and formation energy", "method": {"name": "r²SCAN", "program": "dft", "known_error": "On alloys and other crystals with few anions or none in our tests, it missed measured formation enthalpies by 0.05 eV per atom and volumes by 1.5% on average. Its competing phases and elements may have used any of our builds. Put on one zero, their energies agreed within 0.13 meV per atom in nine of ten, but about one magnetic run in fifty ended in another state."}, "notes": ["A learned potential took the relaxation's first steps, and DFT finished it. No distortion of lower symmetry was looked for, except any that an order of spins or orbitals brings, so the crystal may be unstable against one.", "The hull is built from a list of measured and predicted phases of these elements, in the same method. Most of those were relaxed by a learned potential and then loosely by DFT, which in a few left the potential's cell as it was.", "In our tests the cohesive energies of 22 transition metals missed by 0.4 eV per atom on average, and a compound carries its elements' errors in proportion.", "The states at the Fermi level are averaged over about 0.1 eV.", "A label such as Rh1 counts that element's sites, in the structure's order.", "Our list of phases has no other structure of this formula, so none was compared."], "values": {"formation_energy_eV_per_atom": -0.669, "energy_above_hull_meV_per_atom": 37, "cohesive_energy_eV_per_atom": 5.15, "band_gap_eV": 0.0, "states_at_fermi_level_per_eV_per_atom": 0.36, "unenhanced_sommerfeld_coefficient_mJ_per_K2_per_mol_of_atoms": 0.86, "density_g_per_cm3": 9.11, "volume_Å3_per_atom": 16.69, "magnetic_order": "none", "dimensions_of_bonding": 3, "is_polar": false, "nearest_neighbours_Å": {"Rh–Zn": 2.46, "Nb–Rh": 2.69, "Y–Zn": 2.81}, "neighbours": {"Y": "3 Zn (1 at 2.81 and 2 at 2.94 Å), 10 Rh (2 at 2.94, 4 at 3.12 and 4 at 3.17 Å), 2 Y at 3.48 Å and 2 Nb at 3.63 Å", "Nb": "8 Rh at 2.69 Å, 2 Nb at 3.48 Å and 4 Y at 3.63 Å", "Rh1": "4 Zn at 2.46 Å, 4 Y at 2.94 Å and 4 Rh at 3.02 Å", "Rh2": "2 Zn at 2.51 Å, 2 Nb at 2.69 Å, 3 Rh (2 at 2.90 and 1 at 3.02 Å) and 4 Y (2 at 3.12 and 2 at 3.17 Å)", "Zn": "6 Rh (2 at 2.46 and 4 at 2.51 Å) and 3 Y (1 at 2.81 and 2 at 2.94 Å)"}, "shortest_distances_of_other_pairs_Å": {"Zn–Zn": 3.48, "Nb–Zn": 3.86}, "lowest_mixture_of_other_formulas": [{"formula": "YRh", "space_group": "Pm-3m", "share_of_atoms": 0.4, "formation_energy_eV_per_atom": -0.874, "structure_is_from": "the Materials Project"}, {"formula": "NbRh4Zn3", "space_group": "P4/mmm", "share_of_atoms": 0.4, "formation_energy_eV_per_atom": -0.595, "structure_is_from": "Alexandria"}, {"formula": "NbRh2Zn", "space_group": "I4/mmm", "share_of_atoms": 0.2, "formation_energy_eV_per_atom": -0.595, "structure_is_from": "OQMD"}], "energy_above_that_mixture_meV_per_atom": 37}, "structure": {"cell": {"a": 9.794, "c": 3.479}, "sites": [["Y", "4g", 0.1712, 0.6712, 0], ["Nb", "2a", 0, 0, 0], ["Rh", "2c", 0, 0.5, 0.5], ["Rh", "8j", 0.066, 0.1985, 0.5], ["Zn", "4g", 0.374, 0.874, 0]], "relaxed_in": "r²SCAN", "before_relaxation": {"source": "a calculated one from the Alexandria database", "space_group": "P4/mbm", "cell": {"a": 9.824, "c": 3.549}, "sites": [["Y", "4g", 0.1716, 0.6716, 0], ["Nb", "2a", 0, 0, 0], ["Rh", "2c", 0, 0.5, 0.5], ["Rh", "8j", 0.0661, 0.1988, 0.5], ["Zn", "4g", 0.3743, 0.8743, 0]]}}, "notes_on_the_results": {"notes": ["The formation energy is relative to hcp Y (ferromagnetic in r²SCAN, unlike the real metal; the moments lower that metal by about 40 meV per Y atom), bcc Nb, fcc Rh and hcp Zn.", "No lower state came from starting with parallel spins."]}, "run_times": {"relaxation_and_ground_state": ["The learned potential PET-MAD, first guess at the structure, which DFT may not use (20 atoms): 8 s on 4 vCPUs (AMD EPYC).", "r²SCAN single point, 4 runs (20 atoms): from 33 s (32 k-points, spin-polarised) to 85 s (90 k-points, spin-polarised, light settings) on 4 vCPUs (Intel Xeon), summing to 3.8 min.", "r²SCAN single point (20 atoms, 252 k-points): 30 s on 16 vCPUs (Intel Xeon).", "r²SCAN relaxation, 2 runs (20 atoms): 24 s (108 k-points, 5 steps) and 47 s (252 k-points, 4 steps) on 16 vCPUs (Intel Xeon).", "r²SCAN single point with band energies (20 atoms, 126 k-points, bands at 96 k-points): 24 s on 16 vCPUs (Intel Xeon).", "Together these used 49 vCPU-minutes."]}}